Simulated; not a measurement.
{"formula": "Sc4SeS3", "space_group": "Cmmm", "property": "electron–phonon coupling and superconductivity", "method": {"name": "Harmonic phonons and their coupling to the electrons by linear response in r²SCAN, without spin–orbit coupling, and then the isotropic Eliashberg equations, with an assumed μ* of 0.13, the conventional value (arXiv:cond-mat/9604124), which we take at the phonons' root mean square energy", "program": "dft", "known_error": "In our tests on 39 superconductors it gave 0.3 to 5.5 times the measured transition temperature, and typically 1.3 times, on 20 its λ was typically 1.5 times the value inferred from experiment, and a few metals that hardly superconduct, or don't, got transitions of up to 12 K."}, "notes": ["The mesh of phonons stands for a supercell 11 Å wide. The electrons' smearing of 0.4 eV, with which the phonons were calculated, can hide a weak charge-density wave. For the sums over the Fermi surface, the phonons and their coupling were interpolated onto a much denser mesh.", "Our own script gets the gap at 0 K, which is Δ and not 2Δ, from the isotropic transition by Mitrović's fit, the coherence length from that gap, and the penetration depth from λ and the plasma energy, as means over directions for a crystal without defects."], "caution": "The crystal's structure or ground state is in some doubt; see the notes after the results.", "values": {"electron_phonon_coupling_lambda": 0.53, "lambda_by_the_element_that_moves": {"Sc": 0.35, "Se": 0.08, "S": 0.1}, "three_lowest_branches_share_of_lambda_percent": 23, "most_strongly_coupled_share_of_the_zone_that_gives_half_of_lambda_percent": 43, "superconducting_temperature_K": 1.9, "superconducting_temperature_at_other_mu_star_K": {"0.10": 3.0, "0.16": 1.0}, "superconducting_temperature_anisotropic_K": 2.3, "superconducting_temperature_by_mcmillans_formula_K": 2.1, "superconducting_temperature_by_allen_and_dynes_formula_K": 2.1, "superconducting_gap_meV": 0.29, "gap_spread_percent": 95, "london_penetration_depth_nm": 61, "coherence_length_nm": 240, "sommerfeld_coefficient_with_phonon_enhancement_mJ_per_K2_per_mol_of_formula_units": 13, "states_of_both_spins_at_fermi_level_per_eV_per_atom": 0.46, "plasma_energy_eV": 4.0, "root_mean_square_fermi_speed_1e6_m_per_s": 0.5, "coupling_weighted_logarithmic_mean_phonon_energy_meV": 19, "coupling_weighted_root_mean_square_phonon_energy_meV": 22, "lambda_times_mean_square_phonon_energy_meV2": 250, "phonon_energy_below_which_half_of_lambda_lies_meV": 18, "highest_phonon_energy_meV": 47}, "structure": {"cell": {"a": 7.48, "b": 10.549, "c": 3.724}, "sites": [["Sc", "4g", 0.2283, 0, 0], ["Sc", "4j", 0, 0.2384, 0.5], ["Se", "2c", 0.5, 0, 0.5], ["S", "2d", 0, 0, 0.5], ["S", "4e", 0.25, 0.25, 0]], "relaxed_in": "r²SCAN", "starting_structure": "a calculated one from the Alexandria database"}, "ground_state": {"method": "r²SCAN", "program": "dft", "energy_above_hull_meV_per_atom": 32, "magnetic_order": "none"}, "notes_on_the_results": {"notes": ["The anisotropic transition temperature is from equations that let the gap vary over the Fermi surface, and follow the density of states away from the Fermi level. At a quarter of that temperature, the middle 90% of the states at the Fermi level have gaps of 0.17 to 0.46 meV, a spread of 95% of their mean.", "With an eighth of the points on the mesh for the Fermi surface, λ comes out 1% lower, and the transition within 0.1 K. The full mesh's density of states is within 3% of the converged one. The phonons' own mesh wasn't refined. At q = (0, 0, 0.5), q = (0, 1, 0.5) and q = (0.5, 0.5, 0.5) in the reciprocal axes of the cell that is given, where a distortion would double the primitive cell, the phonons are merely interpolated, so an instability there could be missed.", "The remaining notes are on the crystal's structure and ground state.", "Another structure of this formula, one built by analogy with a form of Y₄SeS₃, in space group P6_3/mmc, lies 21 meV per atom below the crystal."]}, "run_times": {"this_property": ["r²SCAN single point, 2 runs (8 atoms): 7 s (54 k-points) and 17 s (600 k-points) on 4 vCPUs (AMD EPYC).", "r²SCAN relaxation (8 atoms, 250 k-points, 2 steps): 8 s on 16 vCPUs (AMD EPYC).", "r²SCAN DFPT electron–phonon coupling with its ground state, Boltzmann resistivity and Eliashberg equations (8 atoms, 324 k-points, 12-point q-mesh, 6,144-point fine k- and q-mesh): 10 min on 60 vCPUs (AMD EPYC).", "Together these used 10 vCPU-hours."]}}